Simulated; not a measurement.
{"material": "amorphous HfZnO₃ on Si", "family": "amorphous insulators on silicon, germanium and other cubic channels", "design": {"channel": "Si", "host": "Hf", "guest": "Zn", "share": 0.5, "nitrogen": 0}, "what": "band alignment of amorphous HfZnO₃ and Si(001), as the mean of 10 stacks", "method": "A stack is periodic, with two abrupt interfaces on Si(001), and has no native oxide, interlayer, hydrogen or fixed charge. The insulator has just enough extra anions to take the electrons of the faces' cut bonds. The insulator was melted and quenched between the faces by the learned potential PET-MAD, with every mass set to 25 u, under restraints that keep the channel whole, its back bonds free of anions, the anions apart and the film unpolarised. Then r²SCAN relaxed it for up to about eight steps at one k-point, with the channel's inner planes held, and lined up the two sides by the potentials at their atoms. The insulator's edges are medians over 6 cells of the glass alone, which PET-MAD quenched and r²SCAN relaxed. They are from PBE0 with 1/ε∞ of exact exchange, in one snapshot of PET-MAD's zero-point and 300 K vibrations. The channel's edges are HSE06's at r²SCAN's lattice, with the valence edge raised as spin–orbit coupling raises r²SCAN's. The code is our DFT code, but for the channel's lattice and spin–orbit shift and the glass's ε∞, which are VASP's. The optical permittivity is from r²SCAN in VASP.", "check_against_measurements": {"summary": "This method failed its check, against internal photoemission from one group on 12 channels and photoemission from seven groups on silicon. Between channels, a change in the insulator's conduction edge over the channel's valence edge was 0.68 eV off (root mean square), where 0.5 was allowed and predicting no change gives 0.70. A change of insulator was 0.69 eV off for electrons, against 0.64, and 0.87 for holes, against 0.92. Without silica, both were about twice as far off as predicting no change. Against internal photoemission, the conduction edges of insulators other than silica lay 0.5 eV too low on silicon, on average, and 0.5 eV too high on germanium. Barriers for holes were 0.7 eV too high on average, and Al₂O₃'s and HfO₂'s on silicon 0.9 to 2.3 eV too high. Nine of the alloy channels weren't compared, SiGe among them. The channel's gap, which the barrier for electrons subtracts, is unchecked, as are the density, the permittivity and the bonds.", "properties": {}}, "caveats": ["The potential feels no long-range field, and it sets where the ions near the interface end up, and so the interface's dipole. Melting eight pairs again in r²SCAN moved their mean barriers by up to 0.7 eV, and the standard errors leave that out.", "A stack has a gap if r²SCAN gives it over 0.3 eV at its one k-point. The others are averaged in, and the mean is unsound if they are the majority.", "By our own rule, a cell is partly crystallised if its cations' strongest Bragg peak is over half a perfect crystal's. Glassy ones have 0.15 to 0.4 of it, and some lie between.", "The hybrid's gaps of these glasses can miss those of real films by about 2 eV either way. Silica's is 9.9 eV against a measured 8.9 (Afanas'ev and Stesmans, 2000)."], "against_photoemission": "This very pair wasn't compared. In the check's Al₂Hf₂O₇ on Si, the insulator's conduction edge over the channel's valence edge is 0.76 eV below one group's measured value, and the barrier for holes is 1.77 eV above one group's measured value. In the check's HfO₂ on Si, the insulator's conduction edge over the channel's valence edge is 0.65 eV below the median of 3 series of measurements (whose values span 0.1 eV), and the barrier for holes is 1.12 eV above the median of 6 series of measurements (whose values span 0.6 eV). In the check's Hf₀.₇Si₀.₃O₂ on Si, the insulator's conduction edge over the channel's valence edge is 0.37 eV below the median of 2 series of measurements (whose values span 0.5 eV), and the barrier for holes is 1.20 eV above the median of 2 series of measurements (whose values span 0.6 eV). In the check's Hf₀.₉Si₀.₁O₂ on Si, the insulator's conduction edge over the channel's valence edge is 0.25 eV below one group's measured value, and the barrier for holes is 0.63 eV above one group's measured value. This design may miss by another amount.", "percent_of_stacks_with_a_gap": 100.0, "channel_gap_ev": 1.117, "values": {"electron_barrier_ev": 0.668, "hole_barrier_ev": 3.225, "insulator_gap_ev": 5.01, "density_g_cm3": 7.639, "optical_permittivity": 3.989}, "standard_errors_of_sampling": {"electron_barrier_ev": 0.106, "hole_barrier_ev": 0.105, "insulator_gap_ev": 0.08, "density_g_cm3": 0.07, "optical_permittivity": 0.029}, "standard_deviation_between_stacks_ev": 0.285, "with_the_glass_edges_from": {"r2scan": {"electron_barrier_ev": 0.021, "hole_barrier_ev": 2.108}, "hse06": {"electron_barrier_ev": 0.403, "hole_barrier_ev": 2.907}, "dielectric_dependent_pbe0_at_rest": {"electron_barrier_ev": 0.749, "hole_barrier_ev": 3.296}}, "partly_crystallised_but_counted_with_the_rest": {"stacks": "0 of 10", "cells_of_the_glass": "0 of 6"}, "definitions": "The barrier for holes is the channel's valence edge less the insulator's, and that for electrons is the insulator's conduction edge less the channel's. By our own rule, the glass's valence edge passes over one filled level for every 20 anions, which in oxides usually puts it 0.2 to 0.7 eV under the highest, and with nitrogen can put it further. Its conduction edge passes over up to as many empty levels that are spread over fewer than ten atoms.", "run_times": ["r²SCAN and HSE06 on the channel's crystal in our DFT code (8 atoms): 26 s on 16 vCPUs (Intel Xeon).", "melt, quench and vibrations of the glass with PET-MAD, 6 runs (115 atoms): 2,592 to 3,859 s each on 4 vCPUs (AMD EPYC).", "r²SCAN relaxation of the glass in our DFT code, 6 runs (115 atoms): 152 to 586 s each on 16 vCPUs (AMD EPYC, Intel Xeon).", "levels of the glass in our DFT code, once with HSE06 and twice with dielectric-dependent PBE0, 6 runs (115 atoms): 566 to 1,072 s each on 16 vCPUs (AMD EPYC, Intel Xeon).", "melt and quench of the insulator on the channel with PET-MAD, 10 runs (229 atoms): 698 to 1,132 s each on 16 vCPUs (AMD EPYC, Intel Xeon).", "r²SCAN relaxation of the stack in our DFT code, 10 runs (229 atoms): 133 to 486 s each on 16 vCPUs (AMD EPYC, Intel Xeon)."]}